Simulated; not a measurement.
{"formula": "Gd2GeO5", "space_group": "Pnma", "property": "lattice thermal conductivity", "of": {"temperature_K": 600}, "method": {"name": "the phonons' Boltzmann equation with three-phonon, four-phonon and isotope scattering but none by spins, and wave-like tunnelling between branches, on forces from r²SCAN", "program": "The DFT code, phono3py 4.13 and FourPhonon 1.3, with our own scripts for the force constants", "known_error": "In our test of r²SCAN near 300 K on 7 crystals with such strongly damped phonons, it was typically a factor of 1.4 from the measured value, and mostly too low. None of those was a metal or a magnet, or held hydrogen."}, "notes": ["The crystal is taken as perfectly ordered, and any mixing of its elements on one kind of site, as in a solid solution, would usually lower the conductivity, and greatly if their masses differ widely.", "The conductivity is a mean over directions, for the perfect lattice as it is at 0 K, whether or not that survives to this temperature.", "The force constants were fitted to the forces in 46 randomly displaced supercells, with Born charges found by perturbation theory with PBEsol, on the crystal as relaxed in that.", "The strongest bonds set the cubic forces' share, which says little of a loosely held atom.", "The carriers' medians are weighted by the heat that each mode carries, and that of the free path needn't be the product of the other two. These medians follow whichever modes still carry the heat, so more scattering can raise them.", "Branches are counted from the lowest at each wavevector.", "The phonons' mesh has 165 wavevectors, and a listed mode's share of the heat is that of all its equivalent wavevectors together. The modes nearest Γ also stand for the longer waves that the mesh misses, so their shares, and those of the lowest frequencies, depend on the mesh.", "Tunnelling between branches is in the conductivity, and is left out of the shares of the heat and of the medians.", "The grains' walls are taken to scatter every phonon. The values by axis within one grain have the bulk crystal's tunnelling.", "An element's sites are numbered in the order in which the structure lists them.", "The heat capacity and the diffusivity too are the vibrations' alone.", "Wavevectors q are in the reciprocal axes of the conventional cell.", "The remaining notes are on the crystal's structure and ground state.", "The gap in r²SCAN is typically 20 to 30% too narrow, by our tests.", "r²SCAN can choose the wrong magnetic order, or give one to a crystal that really has none."], "caution": "Some of these results are doubtful; see the notes after them.", "structure": {"cell": {"a": 10.435, "b": 3.758, "c": 11.086}, "sites": [["Gd", "4c", 0.1028, 0.25, 0.2181], ["Gd", "4c", 0.1368, 0.25, 0.5555], ["Ge", "4c", 0.1816, 0.25, 0.8754], ["O", "4c", 0.0186, 0.25, 0.841], ["O", "4c", 0.2232, 0.25, 0.033], ["O", "4c", 0.2652, 0.25, 0.7313], ["O", "4c", 0.268, 0.25, 0.3779], ["O", "4c", 0.4905, 0.25, 0.104]], "relaxed_in": "r²SCAN", "starting_structure": "a guess, made by putting other elements into another crystal's structure, and relaxing or resizing it with learned potentials"}, "values": {"conductivity_W_per_m_K": 3.4, "conductivity_by_axis_W_per_m_K": {"a": 2.9, "b": 4.6, "c": 2.6}, "isotopically_pure_conductivity_W_per_m_K": 3.4, "conductivity_in_100_nm_grains_W_per_m_K": 2.4, "conductivity_by_axis_within_one_100_nm_grain_W_per_m_K": {"a": 1.9, "b": 3.4, "c": 1.8}, "frequency_below_which_heat_is_carried_in_100_nm_grains_cm-1": {"50%": 61, "90%": 230}, "percent_of_heat_by_the_lowest_three_branches_in_100_nm_grains": 57, "lattice_thermal_diffusivity_mm2_per_s": 1.2, "isochoric_heat_capacity_MJ_per_m3_K": 2.84, "heat_carriers": {"median_free_path_nm": 34, "median_speed_km_per_s": 2.9, "median_lifetime_ps": 10, "percent_of_heat_capacity_that_carries_half_the_heat": 0.35}, "frequency_below_which_heat_is_carried_cm-1": {"50%": 45, "90%": 147}, "percent_of_heat_by_frequency_cm-1": {"0 to 50": 53, "50 to 100": 31, "100 to 150": 6, "150 to 200": 2, "200 to 250": 1, "250 to 300": 1, "300 to 350": 1, "over 350": 4}, "percent_of_heat_by_branch": {"1": 21, "2": 34, "3": 15, "4": 4, "5": 3, "6": 1, "7 to 96": 22}, "modes_that_carry_the_most_heat": [{"branch": 2, "at": "q = (0, 1/11, 0)", "equivalent_wavevectors": 2, "frequency_cm-1": 29, "speed_km_per_s": 3.5, "lifetime_ps": 75, "percent_of_heat": 6.8}, {"branch": 2, "at": "q = (0, 0, 1/3)", "equivalent_wavevectors": 2, "frequency_cm-1": 34, "speed_km_per_s": 3.2, "lifetime_ps": 51, "percent_of_heat": 5.5}, {"branch": 3, "at": "q = (1/5, 0, 0)", "equivalent_wavevectors": 2, "frequency_cm-1": 35, "speed_km_per_s": 5.2, "lifetime_ps": 37, "percent_of_heat": 5.5}, {"branch": 2, "at": "q = (1/5, 1/11, 0)", "equivalent_wavevectors": 4, "frequency_cm-1": 34, "speed_km_per_s": 3.2, "lifetime_ps": 35, "percent_of_heat": 4.4}, {"branch": 2, "at": "q = (1/5, 0, 1/3)", "equivalent_wavevectors": 4, "frequency_cm-1": 40, "speed_km_per_s": 3.1, "lifetime_ps": 27, "percent_of_heat": 4.1}, {"branch": 1, "at": "q = (0, 1/11, 0)", "equivalent_wavevectors": 2, "frequency_cm-1": 28, "speed_km_per_s": 3.4, "lifetime_ps": 33, "percent_of_heat": 3.0}, {"branch": 2, "at": "q = (1/5, 0, 0)", "equivalent_wavevectors": 2, "frequency_cm-1": 22, "speed_km_per_s": 3.5, "lifetime_ps": 46, "percent_of_heat": 3.0}, {"branch": 3, "at": "q = (1/5, 1/11, 0)", "equivalent_wavevectors": 4, "frequency_cm-1": 59, "speed_km_per_s": 5.3, "lifetime_ps": 7.7, "percent_of_heat": 2.7}], "heat_capacity_weighted_anharmonic_linewidth_percent_of_frequency": 5.6, "cubic_forces_at_classical_thermal_displacements_percent_of_harmonic": 21, "four_phonon_percent_of_heat_carrying_phonons_scattering": 7, "tunnelling_percent_of_conductivity": 19}, "ground_state": {"method": "r²SCAN", "program": "dft", "energy_above_hull_meV_per_atom": 7, "magnetic_order": "ferrimagnetic", "kind_of_order_is_decided_in_this_method": false}, "notes_on_the_results": {"notes": ["The forces are those of the ferrimagnetic state that was calculated, at 0 K. Its spins then have less symmetry than the crystal, so the fit averages the force constants over their domains, and misses the harmonic forces by 0.2%. Heat that the spins carry is left out, and so is their scattering of phonons. That scattering would lower the lattice's part, above all where the spins are disordered. In our test at 300 K, MnF₂, MnO and MnTe, and NiO and Fe₂O₃ with a U, came out at 0.7 to 1.4 times their measured conductivities, but Cr₂O₃ at 3.4 times.", "The conductivity would be 6% higher without four-phonon scattering, and unchanged in the relaxation-time approximation.", "Our own correction for the longest sound waves, which phono3py's mesh samples poorly, gives 16% of the conductivity.", "Tunnelling isn't calculated again for the mean values without four-phonon scattering, with one isotope of each element and in grains, but is held at 0.64 W/(m K).", "By the fitted force constants, the lowest optical mode at Γ is 70 cm⁻¹, with 74% of its kinetic energy on Gd (38% on Gd1 and 36% on Gd2) and 18% on O (11% on O1); and the lowest mode of the waves that double the cell, at q = (0, 0, 1/2), is 44 cm⁻¹, moving the atoms mostly along a, with 68% of its kinetic energy on Gd (37% on Gd1 and 31% on Gd2), 16% on O and 16% on Ge.", "At 600 K its phonons are strongly damped. Heat then also shifts their frequencies, which is left out, and can change the value by a third or more.", "A separate calculation of its harmonic spectrum, by frozen waves, found no imaginary mode at its own wavevectors.", "The remaining notes are on the crystal's structure and ground state.", "The crystal lies 7 meV per atom above another structure of this formula, one from the Materials Project in space group P2_1/c.", "The magnetic order is undecided, since the lowest states are too close to rank with confidence.", "The gap depends on the order: in r²SCAN and on the same k-points, another state, with opposed spins and no net moment, has a gap that is 0.06 eV wider."]}, "run_times": {"this_property": ["Drawing of randomly displaced supercells: 3 s on 4 vCPUs (Intel Xeon).", "r²SCAN single point, 50 runs (spin-polarised): from 33 s (160 atoms, 1 k-point) to 4.7 min (160 atoms, 2×2×2 k-mesh) on 16 vCPUs, summing to 68 min.", "PBEsol single point (32 atoms, 24 k-points, spin-polarised): 65 s on 4 vCPUs (AMD EPYC).", "PBEsol single point (32 atoms, 90 k-points, spin-polarised): 63 s on 16 vCPUs (AMD EPYC).", "PBEsol relaxation (32 atoms, 24 k-points, spin-polarised, 5 steps): 36 s on 16 vCPUs (AMD EPYC).", "PBEsol single point with band energies, 2 runs (32 atoms, 90 k-points, spin-polarised): 1.7 min (bands at 41 k-points) and 3.8 min (bands at 56 k-points) on 16 vCPUs.", "PBEsol DFPT permittivity and Born charges with their ground state (32 atoms, 24 k-points, 36-point k-mesh for the field's response in a reduced basis, spin-polarised): 9.4 min on 16 vCPUs (AMD EPYC).", "phono3py and FourPhonon, phonon Boltzmann transport with three-phonon scattering and randomly sampled four-phonon processes, after a fit of force constants to given forces (32 atoms, 165 three-phonon q-points): 8.8 min on 16 vCPUs (AMD EPYC).", "Together these used 25 vCPU-hours."]}}